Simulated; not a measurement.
{"material": "MoAl₅ on AlAs(001)", "family": "metallic compounds on III–V and II–VI semiconductors", "design": {"semiconductor": "AlAs", "face": "(001)", "contact": "MoAl5"}, "name": "MoAl₅ on AlAs(001)", "semiconductor": "AlAs", "semiconductor_face": "(001)", "contact": "MoAl5", "contact_structure": "relaxed from COD 1522874", "contact_space_group": "P6_322", "spin": "none, so any magnetic order is left out", "terminating_element": null, "segregated_element": null, "method": "Periodic cells of alternating semiconductor and contact, each with two interfaces and its own orientation of the contact, which takes the strain. The learned potential PET-MAD chose each cell's endings and arrangement. Our DFT code then relaxed all but the semiconductor's middle in r²SCAN (PAW, 480 eV). A barrier joins r²SCAN's Fermi level to the bulk's HSE06 band edges through the electrostatic potential in that middle, with spin–orbit coupling in the valence edge. It and the interface energy are means of the cell's two interfaces. The interface energy is against the bulk semiconductor and the strained contact, whose strain energy is the learned potential's, at the chemical potentials given, which are in the middle of any range that is left free, and against the pure element for any added atoms. That with no reservoir has each cell at the potentials that favour it least, of those that the two crystals allow. A relaxation has settled once its forces are under 0.12 eV/Å and the next step promises under 0.03 eV, or once they are under 0.35 eV/Å and two steps have gained under 0.03 eV.", "check_against_measurements": {"summary": "This method failed its comparison with measurements on such contacts. Against 47 published barriers of cleanly laid contacts on III–V crystals, nearly all pure metals and two on an antimony-covered face, it was 0.30 eV off (root mean square), and 0.19 eV too low on average. The difference between two contacts on one crystal was 0.22 eV off, which is worse than the 0.17 eV of predicting none, though the difference between two semiconductors under one metal did beat that. These compounds, the ordered alloys and interface energies are unchecked. So these values are this method's, and aren't known to be a real contact's.", "properties": {}}, "notes": ["with one cell, the barrier is that of the arrangement found, and another search could give a different one", "arsenic's chemical potential is against its layers as r²SCAN relaxed them, which lie much further apart than in grey arsenic", "every interface is clean and at 0 K; the search lets the outer 3 to 4 Å of each crystal mix, which for a reactive metal can take up most or all of the contact, as that may be only 11 Å thick", "the search is short and can miss the lowest arrangement, and the barriers have no image lowering or band bending", "the k-mesh is shifted to leave out the zone's centre, so states at a band's very edge aren't sampled; a negative barrier means that the Fermi level lies in the band, and its size is rough", "VASP supplied the band edges' small steps from the k-mesh to the true extrema, and the spin–orbit shift"], "electron_barrier_eV": 0.97, "hole_barrier_eV": 1.03, "hse06_band_gap_eV": 1.99, "interface_energy_J_per_m2": 1.28, "interface_energy_with_no_reservoir_J_per_m2": 1.36, "values_are": "means over the cells", "cells_without_a_result": 0, "barrier_standard_error_eV": 0.14, "barrier_standard_error_is": "from the 0.14 eV by which such a contact's cells usually scatter", "chemical_potentials_against_the_elements_eV": {"Al": -0.16, "As": -1.09, "Mo": -0.8}, "cells": [{"contact_face": "(0001)", "contact_strains_percent": [-1.1, -4.9], "area_angstrom2": 96.7, "formula": "Al123As42Mo15", "electron_barrier_eV": 0.97, "hole_barrier_eV": 1.03, "interface_energy_J_per_m2": 1.28, "k_mesh": [4, 2, 1], "largest_force_eV_per_angstrom": 0.084, "relaxation_settled": true, "thickest_mixed_layer_angstrom": 0.0, "contact_atoms": 90, "contact_atoms_over_3.6_angstrom_from_the_semiconductors": 62, "structure_from_the_learned_potential": {"lattice_angstrom": [[-8.028, 0.0, 0.0], [-4.014, -12.041, 0.0], [-2.623, -1.563, 35.7]], "species": ["Mo", "Mo", "Mo", "Mo", "Al", "Mo", "Al", "Al", "Al", "Al", "Al", "Al", "Al", "Al", "Al", "Al", "Al", "Al", "Al", "Al", "Al", "Al", "Al", "Al", "Al", "Al", "Al", "Al", "Al", "Al", "Al", "Al", "Al", "Al", "Al", "Al", "As", "As", "As", "As", "As", "As", "Al", "Al", "Al", "Al", "Al", "Al", "As", "As", "As", "As", "As", "As", "Al", "Al", "Al", "Al", "Al", "Al", "As", "As", "As", "As", "As", "As", "Al", "Al", "Al", "Al", "Al", "Al", "As", "As", "As", "As", "As", "As", "Al", "Al", "Al", "Al", "Al", "Al", "As", "As", "As", "As", "As", "As", "Al", "Al", "Al", "Al", "Al", "Al", "As", "As", "As", "As", "As", "As", "Al", "Al", "Al", "Al", "Al", "Al", "As", "As", "As", "As", "As", "As", "Al", "Al", "Al", "Al", "Al", "Al", "Al", "Al", "Al", "Al", "Al", "Al", "Al", "Al", "Al", "Al", "Mo", "Mo", "Mo", "Mo", "Mo", "Al", "Al", "Al", "Al", "Al", "Al", "Al", "Al", "Al", "Al", "Al", "Al", "Al", "Al", "Al", "Al", "Al", "Al", "Al", "Al", "Al", "Al", "Al", "Al", "Al", "Mo", "Mo", "Mo", "Mo", "Mo", "Al", "Al", "Al", "Al", "Al", "Al", "Al", "Al", "Al", "Al", "Al", "Al", "Al", "Al", "Al"], "cartesian_positions_angstrom": [[-9.407, -5.256, -14.545], [-1.381, -0.436, -14.544], [-5.385, -2.837, -14.497], [-9.391, -10.07, -14.482], [-4.053, -0.446, -14.499], [-5.398, -7.657, -14.461], [-8.062, -2.837, -14.49], [-8.072, -7.651, -14.466], [-4.038, -10.064, -14.462], [-4.048, -5.27, -14.451], [-2.702, -2.841, -14.442], [-6.728, -0.447, -14.443], [-6.714, -10.062, -14.434], [-6.731, -5.258, -14.43], [-2.714, -7.661, -14.383], [-6.711, -11.718, -12.262], [-2.688, -4.463, -12.245], [-4.061, -11.687, -12.248], [-8.084, -4.446, -12.249], [-5.405, -4.384, -12.234], [-9.429, -11.631, -12.234], [-5.346, -9.226, -12.18], [-1.343, -1.993, -12.19], [-8.083, -9.27, -12.162], [-9.389, -6.786, -12.163], [-4.076, -2.042, -12.165], [-6.718, -2.043, -12.17], [-10.724, -9.291, -12.148], [-6.714, -6.843, -12.142], [-4.077, -6.835, -12.088], [-6.669, -9.945, -9.883], [-9.409, -10.003, -9.856], [-2.617, -6.039, -9.835], [-2.654, -1.945, -9.837], [-5.389, -2.094, -9.844], [-5.361, -6.152, -9.823], [-5.972, -0.024, -8.585], [-2.06, -3.983, -8.561], [-5.976, -4.088, -8.553], [-6.09, -11.977, -8.552], [-10.014, -8.026, -8.502], [-6.026, -8.054, -8.444], [-4.016, -12.046, -7.19], [-8.034, -4.007, -7.175], [-3.998, -8.108, -7.071], [-4.016, -4.032, -7.055], [-8.046, -12.016, -7.057], [-8.032, -7.956, -7.053], [-8.031, -5.958, -5.672], [-8.025, -2.004, -5.738], [-4.008, -6.066, -5.68], [-4.015, -2.005, -5.669], [-8.035, -9.994, -5.67], [-4.007, -10.1, -5.678], [-6.021, -10.034, -4.257], [-6.021, -6.021, -4.257], [-10.034, -10.034, -4.257], [-2.007, -6.021, -4.257], [-2.007, -2.007, -4.257], [-6.021, -2.007, -4.257], [-6.021, -8.028, -2.838], [-6.021, -4.014, -2.838], [-10.034, -8.028, -2.838], [-2.007, -4.014, -2.838], [-2.007, 0.0, -2.838], [-6.021, 0.0, -2.838], [-4.014, -12.041, -1.419], [-4.014, -8.028, -1.419], [-8.028, -12.041, -1.419], [-8.028, -8.028, -1.419], [-8.028, -4.014, -1.419], [-4.014, -4.014, -1.419], [-4.014, -10.034, 0.0], [-4.014, -6.021, 0.0], [-8.028, -10.034, 0.0], [-8.028, -6.021, 0.0], [-8.028, -2.007, 0.0], [-4.014, -2.007, 0.0], [-6.021, -2.007, 1.419], [-10.034, -10.034, 1.419], [-2.007, -2.007, 1.419], [-6.021, -10.034, 1.419], [-6.021, -6.021, 1.419], [-2.007, -6.021, 1.419], [-10.034, -12.041, 2.838], [-10.034, -8.028, 2.838], [-6.021, -12.041, 2.838], [-6.021, -8.028, 2.838], [-6.021, -4.014, 2.838], [-2.007, -4.014, 2.838], [-4.014, -4.014, 4.257], [-8.028, -12.041, 4.257], [-8.028, -4.014, 4.257], [-4.014, -12.041, 4.257], [-4.014, -8.028, 4.257], [-8.028, -8.028, 4.257], [-4.01, -2.007, 5.686], [-8.025, -10.028, 5.689], [-8.031, -2.007, 5.656], [-4.014, -10.042, 5.684], [-4.012, -6.027, 5.691], [-8.027, -6.014, 5.686], [-6.044, -2.008, 7.077], [-1.983, -2.006, 7.091], [-10.038, -10.03, 7.107], [-10.029, -6.031, 7.113], [-6.024, -6.023, 7.112], [-6.016, -10.021, 7.112], [-6.032, -0.015, 8.53], [-2.0, -4.01, 8.543], [-6.03, -3.998, 8.536], [-6.014, -12.043, 8.54], [-10.038, -8.037, 8.562], [-6.023, -8.021, 8.564], [-4.018, -0.606, 9.886], [-4.014, -3.382, 9.887], [-8.032, -8.529, 10.002], [-4.014, -7.524, 10.003], [-4.011, -11.899, 10.023], [-8.026, -4.156, 10.028], [-1.308, -2.022, 12.03], [-9.353, -6.81, 12.055], [-5.339, -9.252, 12.055], [-5.367, -4.472, 12.042], [-9.377, -11.574, 12.053], [-6.686, -2.036, 12.064], [-6.646, -11.595, 12.082], [-6.673, -6.835, 12.094], [-10.688, -9.246, 12.094], [-2.628, -4.455, 12.084], [-4.0, -2.001, 12.174], [-8.008, -9.218, 12.433], [-3.995, -6.845, 12.434], [-8.003, -4.428, 12.505], [-3.99, -11.656, 12.504], [-5.392, -1.138, 14.385], [-2.64, -1.157, 14.404], [-4.007, -3.605, 14.411], [-9.408, -8.362, 14.473], [-5.393, -5.94, 14.465], [-2.628, -5.974, 14.486], [-5.385, -10.767, 14.497], [-6.636, -8.384, 14.5], [-4.016, -8.46, 14.493], [-1.358, -3.558, 14.5], [-8.026, -10.838, 14.502], [-8.037, -1.254, 14.5], [-8.03, -6.064, 14.522], [-10.646, -10.797, 14.525], [-6.643, -3.577, 14.527], [-6.676, -1.983, 16.703], [-6.682, -11.64, 16.706], [-10.701, -9.221, 16.72], [-6.68, -6.814, 16.72], [-2.68, -4.403, 16.698], [-4.009, -11.633, 16.736], [-8.025, -9.224, 16.741], [-4.016, -6.816, 16.72], [-8.024, -4.41, 16.739], [-4.011, -1.994, 16.685], [-9.358, -11.638, 16.78], [-5.348, -9.23, 16.789], [-9.364, -6.819, 16.787], [-5.346, -4.403, 16.769], [-1.334, -2.001, 16.762], [-3.994, -0.413, 18.965], [-4.003, -10.05, 18.997], [-8.007, -7.644, 18.991], [-3.996, -5.231, 18.957], [-8.007, -2.831, 18.964], [-6.679, -0.41, 18.983], [-6.689, -10.046, 18.999], [-2.671, -7.636, 18.976], [-6.678, -5.235, 18.986], [-2.669, -2.818, 18.956], [-1.332, -0.41, 18.99], [-9.365, -10.037, 18.998], [-5.347, -7.643, 18.992], [-9.361, -5.229, 18.989], [-5.343, -2.815, 18.964]]}, "structure_relaxed_in_r2scan": {"lattice_angstrom": [[-8.028, 0.0, 0.0], [-4.014, -12.041, 0.0], [-2.631, -1.571, 35.743]], "species": ["Mo", "Mo", "Mo", "Mo", "Al", "Mo", "Al", "Al", "Al", "Al", "Al", "Al", "Al", "Al", "Al", "Al", "Al", "Al", "Al", "Al", "Al", "Al", "Al", "Al", "Al", "Al", "Al", "Al", "Al", "Al", "Al", "Al", "Al", "Al", "Al", "Al", "As", "As", "As", "As", "As", "As", "Al", "Al", "Al", "Al", "Al", "Al", "As", "As", "As", "As", "As", "As", "Al", "Al", "Al", "Al", "Al", "Al", "As", "As", "As", "As", "As", "As", "Al", "Al", "Al", "Al", "Al", "Al", "As", "As", "As", "As", "As", "As", "Al", "Al", "Al", "Al", "Al", "Al", "As", "As", "As", "As", "As", "As", "Al", "Al", "Al", "Al", "Al", "Al", "As", "As", "As", "As", "As", "As", "Al", "Al", "Al", "Al", "Al", "Al", "As", "As", "As", "As", "As", "As", "Al", "Al", "Al", "Al", "Al", "Al", "Al", "Al", "Al", "Al", "Al", "Al", "Al", "Al", "Al", "Al", "Mo", "Mo", "Mo", "Mo", "Mo", "Al", "Al", "Al", "Al", "Al", "Al", "Al", "Al", "Al", "Al", "Al", "Al", "Al", "Al", "Al", "Al", "Al", "Al", "Al", "Al", "Al", "Al", "Al", "Al", "Al", "Mo", "Mo", "Mo", "Mo", "Mo", "Al", "Al", "Al", "Al", "Al", "Al", "Al", "Al", "Al", "Al", "Al", "Al", "Al", "Al", "Al"], "cartesian_positions_angstrom": [[-9.42, -5.237, -14.606], [-1.396, -0.432, -14.604], [-5.399, -2.827, -14.548], [-9.394, -10.062, -14.496], [-4.063, -0.445, -14.528], [-5.404, -7.638, -14.498], [-8.078, -2.824, -14.567], [-8.076, -7.635, -14.499], [-4.05, -10.053, -14.517], [-4.057, -5.263, -14.503], [-2.72, -2.829, -14.484], [-6.743, -0.448, -14.483], [-6.716, -10.061, -14.448], [-6.741, -5.258, -14.478], [-2.718, -7.642, -14.418], [-6.726, -11.734, -12.247], [-2.714, -4.45, -12.261], [-4.088, -11.676, -12.286], [-8.1, -4.417, -12.317], [-5.424, -4.382, -12.253], [-9.438, -11.634, -12.219], [-5.358, -9.19, -12.175], [-1.36, -1.978, -12.229], [-8.082, -9.264, -12.099], [-9.388, -6.752, -12.185], [-4.089, -2.068, -12.161], [-6.723, -2.043, -12.188], [-10.734, -9.29, -12.15], [-6.693, -6.817, -12.117], [-4.069, -6.845, -12.072], [-6.659, -9.936, -9.884], [-9.446, -10.016, -9.848], [-2.6, -6.046, -9.836], [-2.64, -1.925, -9.851], [-5.387, -2.092, -9.838], [-5.346, -6.192, -9.806], [-5.956, -0.03, -8.558], [-2.04, -3.982, -8.567], [-5.956, -4.11, -8.559], [-6.08, -11.967, -8.539], [-10.012, -8.035, -8.487], [-6.026, -8.072, -8.413], [-4.009, -12.047, -7.175], [-8.018, -4.008, -7.178], [-3.991, -8.118, -7.062], [-3.999, -4.036, -7.066], [-8.031, -12.017, -7.044], [-8.035, -7.957, -7.04], [-8.032, -5.953, -5.666], [-8.024, -2.008, -5.731], [-4.005, -6.064, -5.676], [-4.014, -2.011, -5.662], [-8.037, -9.998, -5.655], [-4.004, -10.105, -5.663], [-6.021, -10.034, -4.257], [-6.021, -6.021, -4.257], [-10.034, -10.034, -4.257], [-2.007, -6.021, -4.257], [-2.007, -2.007, -4.257], [-6.021, -2.007, -4.257], [-6.021, -8.028, -2.838], [-6.021, -4.014, -2.838], [-10.034, -8.028, -2.838], [-2.007, -4.014, -2.838], [-2.007, 0.0, -2.838], [-6.021, 0.0, -2.838], [-4.014, -12.041, -1.419], [-4.014, -8.028, -1.419], [-8.028, -12.041, -1.419], [-8.028, -8.028, -1.419], [-8.028, -4.014, -1.419], [-4.014, -4.014, -1.419], [-4.014, -10.034, 0.0], [-4.014, -6.021, 0.0], [-8.028, -10.034, 0.0], [-8.028, -6.021, 0.0], [-8.028, -2.007, 0.0], [-4.014, -2.007, 0.0], [-6.021, -2.007, 1.419], [-10.034, -10.034, 1.419], [-2.007, -2.007, 1.419], [-6.021, -10.034, 1.419], [-6.021, -6.021, 1.419], [-2.007, -6.021, 1.419], [-10.034, -12.041, 2.838], [-10.034, -8.028, 2.838], [-6.021, -12.041, 2.838], [-6.021, -8.028, 2.838], [-6.021, -4.014, 2.838], [-2.007, -4.014, 2.838], [-4.014, -4.014, 4.257], [-8.028, -12.041, 4.257], [-8.028, -4.014, 4.257], [-4.014, -12.041, 4.257], [-4.014, -8.028, 4.257], [-8.028, -8.028, 4.257], [-4.006, -2.006, 5.677], [-8.02, -10.029, 5.68], [-8.026, -2.007, 5.658], [-4.009, -10.04, 5.679], [-4.006, -6.025, 5.679], [-8.02, -6.014, 5.681], [-6.032, -2.005, 7.077], [-1.983, -2.006, 7.089], [-10.029, -10.038, 7.095], [-10.025, -6.03, 7.1], [-6.011, -6.015, 7.097], [-6.011, -10.022, 7.102], [-6.005, -0.011, 8.521], [-1.995, -4.015, 8.528], [-5.999, -3.998, 8.523], [-6.014, -12.038, 8.53], [-10.016, -8.039, 8.541], [-6.0, -8.013, 8.545], [-4.001, -0.584, 9.917], [-3.992, -3.418, 9.913], [-8.003, -8.51, 9.973], [-3.984, -7.546, 9.976], [-3.999, -11.899, 10.002], [-8.009, -4.175, 10.0], [-1.292, -2.034, 12.048], [-9.329, -6.819, 12.054], [-5.316, -9.254, 12.063], [-5.35, -4.466, 12.096], [-9.359, -11.576, 12.094], [-6.684, -2.045, 12.096], [-6.651, -11.592, 12.151], [-6.671, -6.839, 12.124], [-10.685, -9.248, 12.134], [-2.625, -4.46, 12.154], [-3.991, -2.004, 12.202], [-7.995, -9.216, 12.405], [-3.98, -6.85, 12.413], [-7.997, -4.441, 12.474], [-3.984, -11.661, 12.484], [-5.384, -1.122, 14.394], [-2.637, -1.156, 14.41], [-4.013, -3.592, 14.444], [-9.396, -8.36, 14.468], [-5.38, -5.946, 14.464], [-2.637, -5.97, 14.486], [-5.378, -10.772, 14.495], [-6.649, -8.378, 14.488], [-4.005, -8.44, 14.507], [-1.358, -3.556, 14.488], [-8.022, -10.828, 14.511], [-8.021, -1.234, 14.513], [-8.017, -6.049, 14.525], [-10.666, -10.789, 14.527], [-6.659, -3.572, 14.519], [-6.697, -1.987, 16.726], [-6.703, -11.646, 16.725], [-10.721, -9.226, 16.738], [-6.702, -6.821, 16.736], [-2.699, -4.408, 16.717], [-4.035, -11.636, 16.752], [-8.046, -9.226, 16.745], [-4.037, -6.817, 16.727], [-8.047, -4.408, 16.739], [-4.032, -1.988, 16.696], [-9.388, -11.632, 16.782], [-5.376, -9.228, 16.766], [-9.395, -6.817, 16.771], [-5.372, -4.399, 16.76], [-1.365, -1.996, 16.748], [-4.014, -0.421, 18.965], [-4.023, -10.063, 19.003], [-8.032, -7.653, 18.987], [-4.019, -5.237, 18.954], [-8.035, -2.845, 18.965], [-6.695, -0.418, 19.007], [-6.704, -10.054, 18.995], [-2.691, -7.642, 18.98], [-6.697, -5.249, 18.99], [-2.687, -2.82, 18.957], [-1.349, -0.429, 19.012], [-9.377, -10.058, 19.02], [-5.373, -7.662, 19.002], [-9.38, -5.246, 18.994], [-5.367, -2.835, 18.979]]}}], "notes_on_the_results": {"notes": ["the search could add or remove atoms at the chemical potentials given, as if from a reservoir, and the interface energy includes what that gained; had the two crystals been their only source, with pure elements left over, the same cells would give 1.36 J/m², or less if those elements reacted in turn"]}, "run_times": ["structure search with the learned potential PET-MAD (180 atoms): 1,712 s on 16 vCPUs (AMD EPYC).", "r²SCAN relaxation in our DFT code (180 atoms): 185 s on 16 vCPUs (AMD EPYC).", "r²SCAN single point in our DFT code (180 atoms): 808 s on 16 vCPUs (AMD EPYC)."]}